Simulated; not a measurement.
{"material": "amorphous Ag₂₀Ge₁₉Si₁₁S₅₀", "nominal_atomic_percent": {"Ag": 20.0, "Ge": 19.0, "S": 50.0, "Si": 11.0}, "how_its_cells_were_made": "The learned potential PET-MAD-S 1.6 cooled 6 melts of about 100 atoms (starting temperature 1600 to 1900 K) at 18 to 21 K/ps, under 1 GPa and with its pressure corrected to DFT's, to 45% of their starting temperature, and then to 300 K in a few ps. VASP, in r²SCAN+rVV10 without spin, then relaxed each glass's atoms and volume at 0 K. The melts were cooled under a load, which was chosen to bring six trial glasses near their measured densities. So fast a quench leaves more disorder than a real glass has, and the composition may really crystallise or unmix.", "cell": "Number 1 of 6. One cell's values scatter about the glass's.", "atoms_in_the_cell": {"Ag": 20, "Ge": 19, "S": 50, "Si": 11}, "structure": {"method": "A learned potential's quench, last relaxed in r²SCAN+rVV10 by our DFT code.", "cubic_cell_side_angstrom": 12.883, "positions_angstrom": {"Ag": [[10.0, 5.57, 12.26], [10.5, 9.04, 12.63], [6.33, 1.59, 5.68], [11.0, 7.2, 5.89], [4.24, 1.84, 8.74], [11.32, 11.87, 10.11], [8.63, 9.16, 3.03], [12.67, 9.56, 9.01], [6.49, 7.05, 1.0], [7.93, 8.62, 6.11], [5.64, 12.32, 10.44], [6.81, 0.89, 2.79], [1.14, 6.96, 6.28], [12.48, 1.22, 8.81], [3.99, 1.6, 0.34], [1.48, 9.99, 5.54], [0.86, 12.69, 4.01], [4.72, 4.54, 4.3], [1.08, 2.38, 11.6], [11.18, 5.6, 8.35]], "Ge": [[5.17, 11.28, 1.07], [2.7, 7.78, 12.84], [3.23, 10.23, 12.83], [7.09, 6.95, 9.26], [9.19, 7.24, 7.86], [10.51, 10.65, 1.83], [6.68, 3.33, 1.84], [12.88, 4.51, 6.43], [4.93, 9.97, 3.79], [4.15, 12.2, 7.46], [7.25, 12.57, 8.56], [8.26, 6.42, 4.5], [5.24, 8.8, 6.04], [0.48, 7.19, 11.84], [11.23, 2.14, 1.57], [9.02, 4.12, 5.35], [10.73, 1.95, 10.52], [0.53, 5.78, 9.76], [10.93, 1.44, 4.66]], "S": [[1.4, 3.49, 4.63], [6.58, 9.17, 9.51], [4.42, 3.05, 6.51], [0.6, 1.3, 1.97], [3.82, 2.41, 2.76], [9.0, 10.7, 5.05], [9.96, 8.24, 9.86], [11.35, 4.18, 2.91], [12.14, 10.86, 3.49], [8.59, 1.41, 7.89], [1.78, 7.49, 8.73], [3.7, 6.96, 5.16], [9.72, 4.0, 9.84], [8.88, 12.39, 1.84], [3.06, 1.27, 10.86], [7.49, 6.35, 11.59], [6.29, 12.02, 6.48], [6.37, 3.23, 10.07], [8.55, 2.06, 4.46], [5.17, 4.05, 0.15], [11.81, 6.75, 0.59], [11.39, 12.12, 12.72], [11.42, 12.76, 6.36], [0.92, 11.98, 9.2], [2.61, 0.21, 5.67], [1.49, 4.5, 1.17], [11.78, 3.09, 12.24], [2.65, 9.68, 3.17], [1.14, 2.86, 7.68], [1.71, 11.87, 0.05], [3.66, 10.61, 10.6], [4.82, 12.15, 3.14], [6.72, 5.41, 2.97], [8.46, 3.65, 0.31], [12.77, 9.27, 11.51], [5.09, 6.24, 8.33], [8.74, 0.98, 11.31], [9.23, 11.26, 8.65], [2.52, 4.67, 10.21], [10.09, 7.17, 3.46], [6.32, 9.42, 1.96], [3.75, 6.77, 1.71], [10.94, 3.21, 6.39], [3.5, 9.96, 7.06], [8.35, 10.4, 12.07], [4.35, 7.42, 11.36], [0.61, 6.96, 3.56], [6.04, 0.04, 12.85], [7.53, 4.49, 7.09], [12.13, 9.4, 6.55]], "Si": [[1.83, 2.89, 2.56], [9.3, 12.35, 12.63], [8.54, 9.8, 9.99], [6.92, 4.29, 11.89], [2.5, 2.27, 6.09], [3.48, 6.48, 9.67], [2.7, 7.55, 3.36], [12.74, 5.49, 2.09], [11.06, 10.88, 5.38], [8.05, 3.26, 8.72], [2.21, 12.18, 10.85]]}}, "density": {"method": "The volume that VASP's r²SCAN+rVV10 gave after the learned potential's quench.", "known_error": "It was about 4% under the measured density in 32 chalcogenide glasses and films.", "g_per_cm3": 4.23}, "thermal_conductivity": {"method": "Calculated by the harmonic theory of Allen and Feldman, in r²SCAN+rVV10 without spin, by our plane-wave PAW DFT code. That relaxed the cell's atoms again at its volume, to 0.003 eV/Å, and found its force constants by perturbation theory, at 420 eV and Γ. They were interpolated to 4×4×4 wavevectors, with the long-ranged forces of the Born charges. A mode's diffusivity sums its couplings to the others by the heat flux, and we gave that sum's delta function a Gaussian's standard deviation of 0.59 meV, which is four spacings of the lower half of the modes. The modes have Bose–Einstein statistics, and the structure is frozen at every temperature. Anharmonicity, the long free paths of sound waves, any electrons' heat and a film's interfaces are left out.", "known_error": "It usually reads low, and it failed its check on changes. For about 35 chalcogenide glasses and films at room temperature, it gave a median of about 0.75 of the measured value, and 0.6 to 1.15 for eight in ten. Most bulk selenides read about 0.7, as did Ge₂Sb₂Te₅, the best-measured film, while one laboratory's films and two Te-rich glasses mostly read high. It followed the changes among bulk Ge–Ga–Se glasses, but among like tellurides it did worse than assuming none. Other temperatures are unchecked, and many such glasses soften or crystallise below 600 K.", "at_300_k_w_per_m_k": 0.226, "along_x_y_and_z_at_300_k_w_per_m_k": [0.225, 0.225, 0.23], "by_temperature_w_per_m_k": {"100 K": 0.182, "150 K": 0.205, "200 K": 0.216, "250 K": 0.222, "300 K": 0.226, "400 K": 0.231, "500 K": 0.233, "600 K": 0.234}}, "dielectric_response": {"method": "Perturbation theory in r²SCAN+rVV10 by our DFT code, on one shifted k-point, with the ions' part from the harmonic modes at Γ. One soft mode can dominate that part in a cell.", "known_error": "These weren't checked against measurements, and defect levels in a quenched cell's gap can inflate them. In 99 chalcogenide cells the electronic constant was a median 6% above that of a method in VASP, and the static one 9%.", "electronic_dielectric_constant": 8.56, "static_dielectric_constant": 16.4, "mean_born_charges_e": {"Ag": 1.08, "Ge": 2.23, "S": -1.93, "Si": 2.97}}, "run_times": ["r²SCAN+rVV10 relaxation, perturbation theory with a field and Allen–Feldman sums in our DFT code (100 atoms): 716 s on 16 vCPUs (AMD EPYC)."]}